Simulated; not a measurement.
{"formula": "Li2DyIO6", "space_group": "R-3", "property": "refractive index and optical absorption", "method": {"name": "r²SCAN by independent particles, moved to HSE06's gap, without excitons, local fields, phonons or spin–orbit coupling", "program": "our DFT code", "known_error": "We have no test with 4f electrons held in the core, and in our tests on 54 other crystals with direct gaps over 1.2 eV, it missed the refractive index measured below the gap by 3% on average."}, "notes": ["If p, d or f levels of I form a band edge, spin–orbit coupling mixes them, which can brighten a weak or forbidden transition, though not one that parity forbids. The 4f electrons of Dy are held in the core, so every transition from or to them is missing, and the real crystal can absorb light below these onsets.", "Coordinates of k are in the reciprocal axes of the conventional cell.", "The remaining notes are on the crystal's structure and ground state.", "Dy is calculated as trivalent, with its 4f electrons held in the core, so their moment and levels are left out. Its PAW file is pslibrary's, regenerated with an added f projector that was set by agreement with VASP.", "The gap in r²SCAN is usually too narrow, but the 4f levels that are left out, above all Pr's and Tb's, can really lie inside a wide gap, and make the real one narrower still.", "The ground state's values with spin–orbit coupling are our DFT code's without it, plus the changes that VASP finds in r²SCAN, since our DFT code can't add it with our PAW files that hold 4f electrons in the core."], "values": {"refractive_index_at_long_wavelengths": 1.82, "electronic_permittivity": 3.29, "refractive_index_at_589_nm": 1.84, "refractive_index_at_589_nm_by_polarisation": {"across c": 1.83, "along c": 1.86}, "birefringence_at_long_wavelengths": 0.024, "birefringence_at_589_nm": 0.026, "abbe_number": 47, "onset_of_direct_absorption_at_1_per_μm_eV": 5.19, "onset_above_band_gap_eV": 0.29, "onset_of_direct_absorption_at_10_per_μm_eV": 5.82, "direct_absorption_at_589_nm_per_μm": 0, "efficiency_of_an_ideal_solar_cell_0.5_μm_thick_by_direct_absorption_percent": 0.0}, "structure": {"cell": {"a": 5.138, "c": 15.142}, "sites": [["Li", "6c", 0, 0, 0.1995], ["Dy", "3a", 0, 0, 0], ["I", "3b", 0, 0, 0.5], ["O", "18f", 0.0225, 0.3769, 0.2369]], "relaxed_in": "r²SCAN", "starting_structure": "a calculated one from the Alexandria database"}, "ground_state": {"method": "r²SCAN", "program": "our DFT code", "energy_above_hull_meV_per_atom": 0, "magnetic_order_without_4f_moments": "none"}, "notes_on_the_results": {"notes": ["Every transition is moved up by 1.22 eV, which makes the least direct gap 5.11 eV, as in HSE06. The band gap in HSE06 is 4.90 eV, and without phonons nothing is absorbed between the two.", "The transition across r²SCAN's least direct gap, at the zone-boundary point k = (0, 0.5, 1), is forbidden or nearly so: its Kane energy 2|p|²/m is under 0.01 eV. No transition at that point up to 3.0 eV higher has a mean Kane energy of 1 eV.", "The polarisations' onsets lie close together: their spread, from where one reaches 1 per μm to where all do, is 0.04 eV.", "Up to 12 eV, the mean ε₂, smoothed by 0.1 eV, has peaks of 2.1 at 6.5 eV, 2.5 at 8.6 eV and 5.5 at 10.8 eV.", "The onsets share the error of HSE06's gap. In our tests on crystals other than halides to which it gave 4 to 6 eV, HSE06 missed 14 measured band gaps by 0.4 eV on average, nearly always too narrow, and 28 edges of absorption by as much, either way."]}, "run_times": {"this_property": ["Our DFT code, HSE06 single point with band energies (10 atoms, 4×4×4 k-mesh, bands at 1 k-point): 20 s on 16 vCPUs (Intel Xeon).", "Our DFT code, r²SCAN single point with independent-particle optics (10 atoms, 196 k-points, 68 bands, k·p interpolation between the k-points): 37 s on 4 vCPUs (Intel Xeon).", "Our DFT code, r²SCAN single point with independent-particle optics (10 atoms, 196 k-points, 1 k-point for the optics, 22 empty bands): 16 s on 4 vCPUs (Intel Xeon).", "Together these used 8.9 vCPU-minutes."]}}